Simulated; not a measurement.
{"formula": "Mg5Zn3", "space_group": "I4/mmm", "property": "plasma frequency and Fermi velocity", "method": {"name": "r²SCAN", "program": "The DFT code and BoltzTraP2 26.3.1", "known_error": "In our tests on 28 metals, its plasma frequencies missed the measured ones by 13% in the median and were mostly too high, most of all in the magnets Fe and FeSn, at 1.7 and 2.6 times the measured."}, "notes": ["BoltzTraP2 interpolated the bands from 335 irreducible k-points. The sums over the Fermi surface are at 300 K, without spin–orbit coupling. The plasma frequency is Drude's, unscreened. All electrons are taken to have one mean free path λ, which isn't calculated. Correlations that make electrons heavier are left out."], "caution": "The crystal's structure or ground state is in some doubt; see the notes after the results.", "values": {"plasma_frequency_eV": 7.64, "rms_fermi_velocity_1e5_m_per_s": 11.5, "resistivity_times_mean_free_path_1e-16_ohm_m2": 10.1, "lowest_plasma_frequency_eV": 7.58, "highest_plasma_frequency_eV": 7.74, "resistivity_times_mean_free_path_along_best_axis_1e-16_ohm_m2": 10.0, "resistivity_times_mean_free_path_along_worst_axis_1e-16_ohm_m2": 10.2}, "structure": {"cell": {"a": 4.377, "c": 15.547}, "sites": [["Mg", "2a", 0, 0, 0], ["Mg", "8g", 0, 0.5, 0.1349], ["Zn", "2b", 0, 0, 0.5], ["Zn", "4e", 0, 0, 0.2478]], "relaxed_in": "r²SCAN", "starting_structure": "a calculated one from the Alexandria database"}, "ground_state": {"method": "r²SCAN", "program": "dft", "energy_above_hull_meV_per_atom": 58, "magnetic_order": "none"}, "notes_on_the_results": {"notes": ["The plasma frequency is 7.58 eV in the ab plane and 7.74 along c, with a root mean square of 7.64. On their own k-mesh, these sums have 0.32 states per eV and atom at the Fermi level.", "The resistivity times λ is 10.2 × 10⁻¹⁶ Ω m² in the ab plane and 10.0 along c, with a harmonic mean of 10.1.", "The remaining notes are on the crystal's structure and ground state.", "Another structure of this formula, one built by analogy with a form of Mg₅Hg₃, in space group P6_3/mcm, lies 26 meV per atom below the crystal."]}, "run_times": {"this_property": ["r²SCAN single point with band energies (8 atoms, 400 k-points, bands at 60 k-points): 15 s on 4 vCPUs (Intel Xeon).", "r²SCAN single point with band energies, 4 runs (8 atoms, 400 k-points): from 9 s (bands at 161 k-points) to 17 s (bands at 320 k-points) on 16 vCPUs (Intel Xeon), summing to 45 s.", "BoltzTraP2, band interpolation and Boltzmann transport, 3 runs (8 atoms, 7 bands): from 9 s (60 irreducible k-points) to 9 s (335 irreducible k-points) on 4 vCPUs (AMD EPYC), summing to 27 s.", "Together these used 15 vCPU-minutes."]}}